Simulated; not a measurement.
{"formula": "SrAu4Zn", "space_group": "C2/m", "property": "orbital make-up of the electronic states", "method": {"name": "r²SCAN, with Löwdin's projections of the states", "program": "our DFT code", "known_error": "In our tests on 61 crystals, our DFT code and VASP agreed within 0.05 eV on a centre and 1 point on a share nine times in ten, but another choice of orbitals often changes a share by 10 to 60% of itself, and typically moves a centre by 0.1 eV, or by 0.3 for an early metal's d and 0.7 for a metal's p."}, "notes": ["Our DFT code projects the states on free atoms' orbitals, made orthogonal by Löwdin's method, and our own script averages over energy, so counts and shares are approximate.", "A shell's centre is the mean energy of the middle 80% of its filled states, over all its element's atoms, and its marks are the means around their 10% and 90% points. Its count includes its share of the bonds, so a formally empty shell has one too.", "In our tests against measurement (in arXiv:1505.05245 and arXiv:2007.11150), r²SCAN put the d states of Zn and Cd 1.6 to 3.2 eV too high.", "Energies are from the Fermi level, and states are counted down to −12 eV, or −17 for Zn 3d. A shell may have gaps between its marks, so its centre is a mean and needn't be a level. Weight in a distant band can pull a mark far out, and the centre too.", "Densities of states are of both spins, and are converged to about 5%, except beside narrow peaks and in dips. Those at the Fermi level are averaged over about 0.1 eV, so beside a steep edge they take in its tail.", "The empty d shell of Sr is projected on for the shares, and not for the counts.", "The d shell of Sr is wide enough to take in part of the neighbours' states, so its weight at the Fermi level can be too high.", "These states are calculated without spin–orbit coupling, which would split Au 5d."], "caution": "Some of these results are doubtful; see the notes after them.", "values": {"filled_shells": {"Au 5d": {"electrons_per_atom": 9.8, "centre_eV": -4.5, "lower_mark_eV": -6.0, "upper_mark_eV": -2.9}, "Zn 3d": {"electrons_per_atom": 10.0, "centre_eV": -7.61, "lower_mark_eV": -7.8, "upper_mark_eV": -6.5}}, "states_at_the_fermi_level_per_eV_per_atom": 0.32, "mean_states_per_eV_per_atom_in_ranges_from_the_fermi_level": {"−1.5 to 0 eV": 0.29, "−0.3 to 0 eV": 0.29, "0 to 0.3 eV": 0.35, "0 to 1.5 eV": 0.36}, "shares_at_the_fermi_level_percent": {"Sr 4d": 20, "Au 5d": 14, "the rest": 66}, "states_at_the_fermi_level_per_eV_per_atom_of_its_element": {"Sr 4d": 0.39, "Au 5d": 0.066, "Zn 3d": 0.006}}, "structure": {"cell": {"a": 10.39, "b": 7.192, "c": 7.179, "beta": 108.8}, "sites": [["Sr", "4i", 0.1751, 0, 0.7836], ["Au", "4g", 0, 0.3028, 0], ["Au", "4i", 0.1548, 0, 0.2129], ["Au", "8j", 0.1148, 0.2957, 0.4371], ["Zn", "4i", 0.4049, 0, 0.2473]], "relaxed_in": "r²SCAN", "starting_structure": "a calculated one from the Alexandria database"}, "ground_state": {"method": "r²SCAN", "program": "our DFT code", "energy_above_hull_meV_per_atom": 52, "magnetic_order": "none"}, "notes_on_the_results": {"notes": ["Within 1.5 eV of the Fermi level the density of states, per eV and atom and averaged over about 0.1 eV, is highest (0.41) at +1.35 eV. Within 1.5 eV of the Fermi level it is lowest (0.27) at −0.90 eV.", "The rest of the states lies in shells that aren't named, such as most elements' outer s, or in no orbital, as between the atoms. At the Fermi level it is so large that the named shells are a poor description. Most metals' empty p shells aren't projected on, so their neighbours' counts and shares take in part of that weight."]}, "run_times": {"this_property": ["Our DFT code, r²SCAN single point with density of states, 2 runs (12 atoms, 6×6×6 k-mesh, 1,440-point k-mesh for the density of states): 78 to 94 s each on 16 vCPUs (Intel Xeon).", "Of these, the runs added for the analysis of the shells (methods run: r²SCAN) used 21 vCPU-minutes.", "Of these, the runs added for the analysis of the Fermi level (methods run: r²SCAN) used 25 vCPU-minutes.", "A calculation may also rest on runs that weren't added for it."]}}